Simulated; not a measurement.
{"formula": "ScBO3", "space_group": "R-3c", "property": "spin–orbit splittings at the band edges", "method": {"name": "r²SCAN with spin–orbit coupling", "program": "dft", "known_error": "In our tests on 11 semiconductors with no atom heavier than tellurium, r²SCAN's split-off energies were typically 5% under the measured ones (in Carrier and Wei, arXiv:cond-mat/0403409), while its gaps are usually too narrow, and its spin splittings have had only one test against measurement (Sakano et al., arXiv:1205.3005)."}, "notes": ["The bands, and so the gap, were made self-consistent with spin–orbit coupling, with no atom moved.", "The crystal has an inversion, which with time reversal keeps every level twofold, so no band's spins are split.", "Coordinates of k are in the reciprocal axes of the conventional cell.", "The remaining notes are on the crystal's structure and ground state.", "The gap in r²SCAN is typically 20 to 30% too narrow, by our tests."], "structure": {"cell": {"a": 4.763, "c": 15.301}, "sites": [["Sc", "6b", 0, 0, 0], ["B", "6a", 0, 0, 0.25], ["O", "18e", 0.2893, 0, 0.25]], "relaxed_in": "r²SCAN", "starting_structure": "a measured one from the Crystallography Open Database"}, "values": {"r²SCAN_gap_without_the_coupling_eV": 4.81, "r²SCAN_gap_with_the_coupling_eV": 4.81, "valence_top_at": "zone-boundary point k = (0, 0.5, 1)", "conduction_bottom_at": "zone-boundary point k = (0, 0.5, 1)", "valence_spin_splitting_meV": 0, "valence_spin_splitting_coefficient_α_eV_Å": 0, "conduction_spin_splitting_meV": 0, "conduction_spin_splitting_coefficient_α_eV_Å": 0}, "ground_state": {"method": "r²SCAN", "program": "dft", "energy_above_hull_meV_per_atom": 0, "magnetic_order": "none"}, "notes_on_the_results": {"notes": ["Without the coupling, neither edge is a threefold level that lies clear of the other bands, so no split-off energy is given."]}, "run_times": {"this_property": ["r²SCAN+SOC single point with band energies (10 atoms, 108 k-points, with a search for the band edges): 24 s on 16 vCPUs (Intel Xeon)."]}}